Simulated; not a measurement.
{"material": "amorphous SiO₂/largely crystalline HfO₂ with an oxide layer of 50% Al and 50% Zr", "family": "dipole layers between amorphous silica and largely crystalline hafnia", "design": {"dopant": "Al", "codopant": "Zr", "share": 50}, "added_cations_1e14_per_cm2": {"Al": 3.63, "Zr": 3.63}, "method": "Learned potentials made this structure. NEP89 quenched the two films, and PET-MAD relaxed them, and then, with every mass set to 25 u, melted the middle of the stack at 5000 K, held it at 3200 K for 4.5 ps, cooled it to 1400 K in 9 ps and then to 100 K, and relaxed it. r²SCAN at 500 eV (PAW, Γ point, dipole correction) then relaxed it for up to 12 steps, towards 0.12 eV/Å. Atoms tagged 0 stayed where the potentials put them, and those tagged 2 moved as one body. The undoped stacks' and crystalline oxides' values were calculated beforehand in the DFT code, with the same PAW files. A threshold shift is the vacuum step of a blank, which is the same stack with a layer of HfO₂, less this stack's.", "check_against_measurements": "This method missed its check: for six elements, differences between mean shifts were 0.32 V off, where 0.25 was allowed and predicting no change gives 0.44. That supports a large change's direction, and not its size. The other quantities are unchecked. Measured with Al alone, in other stacks: +40 mV for each 10¹⁴/cm² (Suarez-Segovia et al., IEEE Electron Device Letters), and +0.12 V for 0.56 nm of its oxide (Zheng et al., IEEE Transactions on Electron Devices, 2022). No measured shift was compared for Zr.", "limits": "There is no silicon channel, gate metal or fixed charge, and the layer was put at the interface by hand. The potentials have no explicit long-range electrostatics. PET-MAD's energies favour large dipoles more than r²SCAN's do, so it probably exaggerates differences between layers. The slab's free faces can set its gap. The melt's height is fixed by an assumed volume for each oxide, which the added thickness mostly repeats.", "note": "This is one small glass. Its step scatters from glass to glass by 0.6 to 1.2 V, depending on the layer, so only the mean of many is a prediction. A state's shares are as the DFT code divides it among the atoms, and another division would give other shares.", "zero_of_the_shifts": "The blank only adds HfO₂ to HfO₂, which should shift nothing, yet its vacuum step lies 0.26 ± 0.05 V from that of the stack with no layer, for an unknown cause. So the zero of these shifts is unsure by about that much, and those from the blank were mostly more negative than the measured ones.", "threshold_shift_of_all_cells_V": {"mean": 0.092, "standard_error": 0.076, "cells": 128, "mean_from_the_stack_with_no_layer": 0.357}, "r2SCAN": {"vacuum_step_hafnia_less_silica_eV": -2.276, "slab_gap_eV": 3.781, "highest_filled_state_shares": {"O": 0.95, "Si": 0.01, "Hf": 0.0, "Al": 0.04, "Zr": 0.0}, "lowest_empty_state_shares": {"O": 0.39, "Si": 0.0, "Hf": 0.48, "Al": 0.01, "Zr": 0.12}, "threshold_shift_V": 0.37, "largest_force_left_eV_per_angstrom": 0.106, "dopants": {"Al": {"effective_coordination_number": 3.9, "oxygen_bond_angstrom": 1.759, "share_of_its_oxygens_on_Si": 0.6, "share_of_its_oxygens_on_Hf": 0.33}, "Zr": {"effective_coordination_number": 5.03, "oxygen_bond_angstrom": 2.06, "share_of_its_oxygens_on_Si": 0.18, "share_of_its_oxygens_on_Hf": 0.71}}, "Si_O_Si_bridges": 42, "oxygens_on_one_Si": 12, "O_O_bonds": 0}, "structure_from_the_learned_potentials": {"cell_angstrom": [10.5, 10.5, 29.0], "elements": "O O O O O Si O Si O O O O Si O Si O Si O Si O O O O Si O Si Si Si O Si O O O Si O Si Si O Si Si O O Si O O Si O Si O O O O O O O Si Si O O O O Si O O O O O O Si O O Si O Hf O O O O Hf Hf O O Hf O O Hf O O Hf O Hf O O O O O Hf O Hf O O O O O O O Hf O O O Hf Hf Hf O O Hf O Hf Hf O O O Hf Hf Hf O O O O O O Hf Hf Hf O O Hf O O O O O O Hf Al O O O Zr Al O O Al O O O O O O Al O Zr O Zr Zr O", "tags": "0001011101010110011000000001011011100000001011011100110001011111101111011222212112112211212122221211222212212112211212122211112221121112111112121111111111111111111111", "positions_angstrom": [[1.98, 3.914, 8.015], [7.871, 2.614, 8.133], [5.545, 5.747, 6.637], [5.365, 8.548, 10.681], [4.013, 0.08, 6.056], [8.717, 3.42, 13.12], [3.325, 4.565, 10.596], [1.958, 4.853, 11.409], [9.98, 6.447, 5.255], [7.335, 3.725, 12.324], [4.756, 4.007, 8.404], [6.808, 0.825, 11.694], [0.583, 4.335, 8.744], [7.31, 9.783, 9.51], [4.091, 9.271, 11.458], [0.914, 9.46, 8.994], [7.845, 2.907, 6.518], [0.571, 3.75, 14.957], [2.014, 10.465, 9.649], [8.814, 4.104, 5.996], [8.344, 1.584, 5.682], [6.611, 7.559, 8.314], [1.002, 4.284, 5.601], [5.262, 9.753, 6.673], [1.362, 9.98, 6.48], [8.335, 0.04, 6.204], [10.143, 5.045, 6.095], [7.884, 0.112, 10.755], [5.351, 8.254, 6.049], [8.48, 6.294, 13.132], [9.697, 2.286, 12.6], [2.798, 0.661, 8.308], [4.475, 5.941, 13.614], [9.187, 9.143, 13.136], [5.406, 2.18, 13.396], [9.176, 7.733, 5.893], [5.084, 4.227, 6.835], [10.095, 8.07, 7.19], [2.203, 3.553, 6.427], [0.196, 9.522, 7.546], [6.27, 3.27, 6.267], [4.989, 9.603, 8.26], [5.372, 1.532, 11.941], [9.394, 0.018, 7.46], [8.802, 1.318, 10.213], [4.698, 3.985, 10.022], [2.123, 1.965, 6.122], [1.78, 3.097, 14.02], [8.736, 9.58, 11.659], [5.866, 5.018, 10.471], [6.756, 10.362, 6.544], [8.835, 9.25, 5.276], [4.338, 0.306, 11.911], [0.023, 10.075, 13.381], [10.26, 2.956, 8.917], [2.582, 0.539, 6.709], [6.294, 7.138, 6.766], [1.331, 0.846, 10.846], [7.734, 7.048, 6.086], [2.985, 9.367, 10.305], [8.369, 4.106, 10.108], [7.308, 4.805, 11.09], [7.835, 6.229, 11.643], [1.935, 6.189, 12.27], [1.734, 3.612, 12.478], [10.331, 5.324, 7.698], [5.022, 2.546, 10.705], [0.83, 4.929, 10.229], [8.789, 2.705, 9.417], [9.371, 4.923, 13.327], [3.7, 4.014, 6.018], [6.044, 8.812, 9.227], [5.183, 5.822, 16.252], [1.93, 7.425, 22.217], [5.428, 0.742, 23.745], [0.18, 1.056, 21.919], [5.426, 3.549, 23.683], [1.741, 7.752, 20.054], [8.931, 2.175, 22.212], [3.965, 4.188, 16.432], [0.283, 10.124, 18.077], [1.928, 0.742, 23.74], [3.534, 3.438, 19.629], [9.022, 2.311, 20.079], [5.431, 8.802, 23.691], [5.431, 7.426, 22.222], [5.716, 7.672, 19.928], [7.505, 2.322, 17.985], [3.681, 10.091, 23.317], [5.024, 9.982, 16.941], [0.181, 10.093, 23.315], [4.048, 5.164, 18.584], [3.679, 1.057, 21.925], [8.93, 5.99, 23.742], [5.425, 5.989, 23.745], [7.184, 8.834, 21.74], [9.595, 3.284, 16.087], [0.179, 6.309, 21.923], [9.215, 0.928, 18.314], [3.857, 2.54, 17.835], [1.928, 5.989, 23.738], [3.679, 6.309, 21.922], [1.926, 3.55, 23.678], [7.179, 6.31, 21.93], [10.353, 2.804, 17.894], [3.673, 3.579, 21.728], [0.177, 4.838, 23.307], [8.962, 10.156, 19.928], [0.179, 8.83, 21.737], [1.455, 1.508, 13.908], [0.259, 3.565, 19.689], [3.676, 4.839, 23.309], [5.428, 2.175, 22.216], [9.17, 4.846, 19.508], [1.831, 4.82, 19.712], [7.181, 10.092, 23.321], [5.477, 2.874, 19.981], [1.928, 2.174, 22.209], [7.099, 9.247, 19.562], [1.933, 8.8, 23.686], [8.928, 3.551, 23.681], [0.174, 3.58, 21.724], [2.224, 6.436, 18.61], [0.622, 6.568, 15.845], [0.042, 8.796, 19.557], [2.003, 5.438, 16.83], [7.178, 3.583, 21.73], [7.18, 1.06, 21.931], [8.931, 8.802, 23.694], [3.087, 3.497, 14.85], [2.37, 10.204, 15.906], [7.178, 4.84, 23.314], [7.373, 3.557, 19.592], [5.633, 1.338, 17.604], [8.896, 7.597, 19.851], [8.934, 0.743, 23.742], [8.703, 6.314, 18.221], [1.895, 2.304, 20.073], [6.914, 5.239, 18.556], [6.601, 0.879, 15.704], [7.193, 7.683, 17.592], [3.688, 8.833, 21.735], [9.425, 5.354, 16.518], [8.931, 7.428, 22.222], [6.386, 2.348, 14.777], [5.459, 8.227, 15.117], [3.606, 7.679, 17.726], [8.139, 9.466, 14.321], [0.481, 10.291, 15.497], [3.103, 6.926, 13.299], [8.088, 3.021, 14.632], [5.936, 0.271, 19.333], [5.685, 6.493, 14.656], [3.616, 8.495, 12.764], [9.52, 7.544, 13.2], [7.833, 10.09, 17.66], [2.328, 7.333, 14.936], [7.373, 6.393, 14.285], [0.282, 7.084, 17.988], [0.543, 1.11, 12.397], [5.601, 3.113, 16.137], [3.658, 8.761, 16.004], [10.416, 8.405, 15.764], [5.465, 6.685, 18.192], [6.952, 9.433, 15.913], [9.669, 1.204, 16.138]]}, "structure_after_r2SCAN": {"cell_angstrom": [10.5, 10.5, 29.0], "elements": "O O O O O Si O Si O O O O Si O Si O Si O Si O O O O Si O Si Si Si O Si O O O Si O Si Si O Si Si O O Si O O Si O Si O O O O O O O Si Si O O O O Si O O O O O O Si O O Si O Hf O O O O Hf Hf O O Hf O O Hf O O Hf O Hf O O O O O Hf O Hf O O O O O O O Hf O O O Hf Hf Hf O O Hf O Hf Hf O O O Hf Hf Hf O O O O O O Hf Hf Hf O O Hf O O O O O O Hf Al O O O Zr Al O O Al O O O O O O Al O Zr O Zr Zr O", "tags": "0001011101010110011000000001011011100000001011011100110001011111101111011222212112112211212122221211222212212112211212122211112221121112111112121111111111111111111111", "positions_angstrom": [[1.98, 3.914, 8.015], [7.871, 2.614, 8.133], [5.545, 5.747, 6.637], [5.425, 8.607, 10.665], [4.013, 0.08, 6.056], [8.984, 3.539, 12.984], [3.441, 4.573, 10.568], [2.08, 4.862, 11.363], [9.98, 6.447, 5.255], [7.537, 3.834, 12.291], [4.756, 4.007, 8.404], [6.858, 0.686, 11.706], [0.583, 4.335, 8.744], [7.36, 9.797, 9.447], [4.16, 9.341, 11.426], [0.914, 9.46, 8.994], [7.845, 2.907, 6.518], [0.862, 3.894, 14.834], [2.048, 10.45, 9.618], [8.814, 4.104, 5.996], [8.344, 1.584, 5.682], [6.611, 7.559, 8.314], [1.002, 4.284, 5.601], [5.262, 9.753, 6.673], [1.362, 9.98, 6.48], [8.335, 0.04, 6.204], [10.143, 5.045, 6.095], [7.954, 0.104, 10.697], [5.351, 8.254, 6.049], [8.802, 6.389, 12.944], [9.902, 2.36, 12.475], [2.798, 0.661, 8.308], [4.866, 6.012, 13.475], [9.513, 9.209, 12.946], [5.61, 2.221, 13.326], [9.176, 7.733, 5.893], [5.084, 4.227, 6.835], [10.095, 8.07, 7.19], [2.203, 3.553, 6.427], [0.196, 9.522, 7.546], [6.27, 3.27, 6.267], [4.989, 9.603, 8.26], [5.492, 1.536, 11.892], [9.394, 0.018, 7.46], [8.774, 1.393, 10.228], [4.816, 4.009, 10.006], [2.123, 1.965, 6.122], [2.048, 3.164, 13.945], [8.92, 9.608, 11.517], [5.952, 5.077, 10.462], [6.756, 10.362, 6.544], [8.835, 9.25, 5.276], [4.355, 0.398, 11.849], [0.333, 10.151, 13.176], [10.26, 2.956, 8.917], [2.582, 0.539, 6.709], [6.294, 7.138, 6.766], [1.45, 0.941, 10.747], [7.734, 7.048, 6.086], [2.99, 9.352, 10.332], [8.423, 4.192, 10.022], [7.415, 4.9, 11.042], [8.0, 6.326, 11.534], [2.171, 6.147, 12.313], [1.91, 3.574, 12.381], [10.331, 5.324, 7.698], [5.222, 2.572, 10.658], [0.907, 4.939, 10.229], [8.786, 2.748, 9.399], [9.692, 5.014, 13.077], [3.7, 4.014, 6.018], [6.081, 8.836, 9.197], [5.622, 5.906, 16.092], [2.474, 7.569, 22.009], [5.972, 0.886, 23.537], [0.724, 1.2, 21.711], [5.97, 3.693, 23.475], [2.264, 7.881, 19.854], [9.475, 2.319, 22.004], [4.353, 4.299, 16.242], [0.773, 10.237, 17.862], [2.472, 0.886, 23.532], [4.052, 3.575, 19.435], [9.544, 2.428, 19.878], [5.975, 8.946, 23.483], [5.975, 7.57, 22.014], [6.226, 7.811, 19.737], [8.037, 2.501, 17.732], [4.225, 10.235, 23.108], [5.443, 10.122, 16.756], [0.725, 10.237, 23.107], [4.541, 5.299, 18.418], [4.223, 1.201, 21.717], [9.474, 6.134, 23.534], [5.969, 6.133, 23.537], [7.728, 8.978, 21.532], [9.904, 3.375, 15.982], [0.723, 6.453, 21.715], [9.716, 1.032, 18.122], [4.3, 2.661, 17.659], [2.472, 6.133, 23.53], [4.223, 6.453, 21.714], [2.47, 3.694, 23.47], [7.723, 6.454, 21.722], [10.864, 2.891, 17.696], [4.217, 3.723, 21.52], [0.721, 4.982, 23.099], [9.48, 10.267, 19.734], [0.723, 8.974, 21.529], [1.675, 1.58, 13.857], [0.79, 3.67, 19.473], [4.22, 4.983, 23.101], [5.972, 2.319, 22.008], [9.691, 4.95, 19.298], [2.337, 4.947, 19.547], [7.725, 10.236, 23.113], [6.007, 2.994, 19.756], [2.472, 2.318, 22.001], [7.604, 9.382, 19.363], [2.477, 8.944, 23.478], [9.472, 3.695, 23.473], [0.718, 3.724, 21.516], [2.72, 6.546, 18.42], [1.036, 6.638, 15.708], [0.57, 8.917, 19.349], [2.446, 5.475, 16.699], [7.722, 3.727, 21.522], [7.724, 1.204, 21.723], [9.475, 8.946, 23.486], [3.39, 3.56, 14.714], [2.765, 10.281, 15.694], [7.722, 4.984, 23.106], [7.897, 3.682, 19.38], [6.093, 1.47, 17.415], [9.428, 7.721, 19.673], [9.478, 0.887, 23.534], [9.17, 6.436, 18.067], [2.422, 2.431, 19.879], [7.398, 5.388, 18.421], [7.044, 1.004, 15.535], [7.669, 7.825, 17.419], [4.232, 8.977, 21.527], [9.831, 5.467, 16.386], [9.475, 7.572, 22.014], [6.73, 2.443, 14.592], [5.886, 8.318, 14.96], [4.086, 7.792, 17.535], [8.53, 9.522, 14.184], [0.876, 10.391, 15.283], [3.43, 6.922, 13.215], [8.419, 3.154, 14.51], [6.454, 0.417, 19.142], [6.086, 6.582, 14.501], [3.806, 8.56, 12.773], [9.856, 7.618, 12.951], [8.302, 10.225, 17.479], [2.772, 7.35, 14.88], [7.779, 6.473, 14.171], [0.78, 7.219, 17.788], [0.77, 1.245, 12.302], [5.996, 3.225, 15.958], [4.077, 8.874, 15.798], [10.848, 8.471, 15.518], [5.94, 6.818, 17.989], [7.366, 9.543, 15.762], [10.071, 1.303, 15.962]]}, "run_times": ["melt and quench of 2 cells with the learned potential PET-MAD, 64 runs (166 atoms): 2,160 to 4,729 s each on 4 vCPUs (Intel Xeon).", "r²SCAN relaxation, 128 runs (166 atoms): 83 to 837 s each on 16 vCPUs (AMD EPYC, Intel Xeon).", "HSE06 single point, 4 runs (166 atoms): 379 to 714 s each on 16 vCPUs (AMD EPYC, Intel Xeon)."]}